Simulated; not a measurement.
{"formula": "K2ZrSi3O9", "space_group": "P6_3/m", "property": "point defect", "of": {"defect": "Al on Si's site"}, "method": {"name": "HSE06 supercell at one k-point, with the atoms held where r²SCAN left them after a search in PBEsol, and corrected for its size", "program": "VASP 6.6.1, with our DFT code for the band gap and the permittivities, and pydefect 0.10.1 for the correction", "known_error": "Only two deep acceptors' levels were checked, which were 0.06 and 0.13 eV deeper than measured; it binds localised holes less deeply than our study in r²SCAN, by up to 2 eV in the widest gaps."}, "notes": ["Charges from +1 to −1 were calculated, in a supercell of 90 atoms whose images lie 10.2 Å apart. There, at one mean-value k-point, away from Γ, VASP relaxed ten defect structures with PBEsol, and then, with r²SCAN, the best at each charge that the defect held. A relaxation stops, often at its first step in the second functional, once it is predicted to gain under 4 meV more in the first or 8 meV in the second, and that gain is counted. One that runs out of steps may have up to 50 meV left. The size correction (after Kumagai and Oba) uses a static permittivity of 8.8 to 9.4 by axis.", "Only the nearest neighbours are listed, so longer bonds may be left out.", "The remaining notes are on the crystal's structure and ground state.", "The gap in r²SCAN is typically 20 to 30% too narrow, by our tests."], "caution": "Some of these results are doubtful; see the notes after them.", "values": {"host_band_gap_eV": 6.68, "stable_charges": [0, -1], "further_charges_may_be_stable": true, "transition_levels": [{"charges": "0/-1", "above_valence_band_eV": 1.1, "below_conduction_band_eV": 5.58}]}, "structure": {"cell": {"a": 6.927, "c": 10.242}, "sites": [["K", "4f", "1/3", "2/3", 0.0547], ["Zr", "2b", 0, 0, 0], ["Si", "6h", 0.3859, 0.1241, 0.25], ["O", "6h", 0.4841, 0.3949, 0.25], ["O", "12i", 0.0161, 0.7611, 0.6167]], "relaxed_in": "r²SCAN", "starting_structure": "a measured one from the Crystallography Open Database"}, "ground_state": {"method": "r²SCAN", "program": "our DFT code", "energy_above_hull_meV_per_atom": 0, "magnetic_order": "none"}, "notes_on_the_results": {"notes": ["VASP then ran HSE06 on two of the defect's structures and on the perfect cell, with the atoms held. Those are the states that were stable in r²SCAN or might become so, and the hybrid hasn't tested any other charge. The valence-band top is the perfect cell's highest level, moved by r²SCAN's step from its k-point to the true top, and the gap of 6.7 eV is HSE06's by our DFT code.", "As the Fermi level rises through the gap, the defect's charge goes from 0 to −1. (0/−1) lies 1.10 eV above the valence-band top and 5.58 eV below the conduction-band bottom. No positive state was found to be stable in the gap (but no starting structure put a second hole into the first one's distortion).", "Counting from the valence-band top, the study from r²SCAN's energies, in the same gap, has (0/−1) at 1.89 eV. That study's energy at a charge of 0 isn't plain r²SCAN's, whose self-interaction tends to spread a carrier. The trapped hole's energy is taken from its orbital, as calculated in the same structure without that carrier.", "At a charge of −1, it has 4 O at 1.72 to 1.76 Å, where Si had 4 O at 1.60 to 1.65 Å. At a charge of 0, with one unpaired electron and 77% of the atoms' spin on one O, it has 4 O at 1.70 to 1.78 Å, where Si had 4 O at 1.60 to 1.65 Å.", "With self-interaction taken out, the study in r²SCAN traps a hole 1.89 eV from the valence-band top, at a charge of 0. Methods can differ by half an eV or more on such a carrier, even on one structure.", "HSE06 often makes so wide a gap too narrow, by a few tenths of an eV or, in the widest, by over 2 eV, so levels may lie further from one edge or both than is given, and one just inside the true gap may be missed."]}, "run_times": {"this_property": ["Our DFT code, r²SCAN single point (30 atoms, 48 k-points): 14 s on 4 vCPUs (Intel Xeon 6975P-C).", "Our DFT code, HSE06 single point with band energies (30 atoms, 18 k-points, bands at 1 k-point): 97 s on 16 vCPUs (Intel Xeon).", "Our DFT code, r²SCAN single point with band energies (30 atoms, 75 k-points, bands at 4 k-points): 9 s on 16 vCPUs (Intel Xeon).", "Our DFT code, r²SCAN DFPT Γ-point phonons, permittivity and Born charges with their ground state (30 atoms, 48 k-points, further k-points of its own for the field's response): 2.6 min on 16 vCPUs (Intel Xeon).", "pydefect, finite-size charge corrections, 16 runs: 2 to 6 s each on 4 vCPUs, summing to 50 s.", "Its runs, timed or not, include those on the perfect crystal, and the semilocal search for the defect's structures."]}}